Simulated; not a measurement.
{"formula": "Ba6Mn5O15", "space_group": "R32", "property": "refractive index and optical absorption", "method": {"name": "r²SCAN+U by independent particles, moved to HSE06's gap, without excitons, local fields, phonons or spin–orbit coupling", "program": "dft", "known_error": "We have no test on magnets, and in our tests on 54 other crystals with direct gaps over 1.2 eV, it missed the refractive index measured below the gap by 3% on average."}, "notes": ["In a magnet one shift for all transitions is crude, and those within an ion's own shell, which colour many such crystals, are missing.", "The onsets share the error of HSE06's gap. In our tests on 44 magnetic insulators of 3d metals, HSE06 missed the measured gap, mostly an edge of absorption, by 0.7 eV on average, and was usually too wide.", "The remaining notes are on the crystal's structure and ground state.", "In our tests on oxides, the gap in r²SCAN with a U missed measured ones by 0.5 eV on average, and was about as often too wide as too narrow.", "r²SCAN+U can choose the wrong magnetic order, or give one to a crystal that really has none."], "structure": {"cell": {"a": 10.062, "c": 12.893}, "sites": [["Ba", "9d", 0.6467, 0, 0], ["Ba", "9e", 0.3325, 0, 0.5], ["Mn", "3a", 0, 0, 0], ["Mn", "6c", 0, 0, 0.2069], ["Mn", "6c", 0, 0, 0.4041], ["O", "9e", 0.8548, 0, 0.5], ["O", "18f", 0.007, 0.8532, 0.1257], ["O", "18f", 0.0072, 0.1516, 0.6861]], "relaxed_in": "r²SCAN+U (U = 1.7 eV on Mn)", "starting_structure": "a guess, made by putting other elements into another crystal's structure, and relaxing or resizing it with learned potentials"}, "values": {"refractive_index_at_long_wavelengths": 2.14, "electronic_permittivity": 4.57, "refractive_index_at_589_nm": 2.22, "refractive_index_at_589_nm_by_polarisation": {"across c": 2.16, "along c": 2.34}, "birefringence_at_long_wavelengths": 0.15, "birefringence_at_589_nm": 0.188, "abbe_number": 18, "onset_of_direct_absorption_at_1_per_μm_eV": 3.14, "onset_above_band_gap_eV": 0.37, "onset_of_direct_absorption_at_10_per_μm_eV": 3.96, "direct_absorption_at_589_nm_per_μm": 0, "efficiency_of_an_ideal_solar_cell_0.5_μm_thick_by_direct_absorption_percent": 2.7}, "ground_state": {"method": "r²SCAN+U", "program": "dft", "energy_above_hull_meV_per_atom": 1, "magnetic_order": "antiferromagnetic"}, "notes_on_the_results": {"notes": ["Every transition is moved up by 1.00 eV, which makes the least direct gap 2.81 eV, as in HSE06. The band gap in HSE06 is 2.77 eV, and without phonons nothing is absorbed between the two.", "The transition across r²SCAN+U's least direct gap is forbidden or nearly so: its Kane energy 2|p|²/m is under 0.01 eV. The first transition at that point whose mean Kane energy is 1 eV or more lies 1.96 eV higher.", "Direct absorption that is under 1 per μm, but can still matter in a thick piece, begins at the least direct gap of 2.81 eV.", "The polarisations' onsets lie close together: their spread, from where one reaches 1 per μm to where all do, is 0.07 eV.", "Up to 10 eV, the mean ε₂, smoothed, has peaks of 0.17 at 3.2 eV, 4.2 at 4.9 eV, 6.6 at 6.3 eV and 4.3 at 8.6 eV.", "Sunlight (AM1.5G) offers 3.3 mA/cm² above the band gap of 2.77 eV, of which a film 500 nm thick on a mirror, with no reflection at its front, absorbs 1.2. With only the radiative loss of a perfect absorber with that gap, a film's efficiency would be 2.7%."]}, "run_times": {"this_property": ["HSE06 single point with band energies (52 atoms, 2×2×2 k-mesh, bands at 2 k-points, spin-polarised): 1.7 min on 32 vCPUs (AMD EPYC).", "r²SCAN+U single point with independent-particle optics, 2 runs (52 atoms, 4×4×4 k-mesh, spin-polarised): 4.2 min (1 k-point for the optics, 184 empty bands) and 1.8 h (269 empty bands) on 16 vCPUs (AMD EPYC).", "Together these used 31 vCPU-hours."]}}